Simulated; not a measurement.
{"material": "amorphous Ge₅₀Sb₁₅Sn₅Te₃₀", "nominal_atomic_percent": {"Ge": 50.0, "Sb": 15.0, "Sn": 5.0, "Te": 30.0}, "how_its_cells_were_made": "A learned potential (a NEP) cooled 6 melts of about 100 atoms (starting temperature 1200 K) at 0.7 K/ps, under 0.3 GPa, and another, PET-MAD, annealed them. VASP, in r²SCAN+rVV10 without spin, then relaxed each glass's atoms and volume at 0 K. The melts were cooled under a load, which was chosen to bring six trial glasses near their measured densities. So fast a quench leaves more disorder than a real glass has, and the composition may really crystallise or unmix.", "cell": "Number 4 of 6. One cell's values scatter about the glass's.", "atoms_in_the_cell": {"Ge": 52, "Sb": 16, "Sn": 5, "Te": 31}, "structure": {"method": "A learned potential's quench, last relaxed in r²SCAN+rVV10 by our DFT code.", "cubic_cell_side_angstrom": 14.44, "positions_angstrom": {"Ge": [[0.79, 5.72, 3.59], [1.63, 8.06, 3.2], [11.79, 3.3, 11.86], [0.13, 4.37, 14.39], [4.65, 13.03, 12.89], [9.0, 2.49, 8.65], [1.44, 1.97, 2.76], [11.45, 14.25, 7.23], [13.48, 0.37, 0.5], [7.56, 5.16, 13.77], [10.97, 3.22, 14.16], [9.9, 6.31, 6.98], [7.58, 6.52, 6.13], [7.67, 6.77, 3.69], [1.28, 8.17, 0.77], [12.66, 3.27, 7.4], [5.49, 6.38, 0.33], [6.97, 11.84, 12.48], [10.73, 1.81, 10.22], [3.76, 12.53, 7.69], [9.68, 5.07, 0.72], [6.28, 8.32, 7.24], [6.66, 3.23, 12.5], [11.93, 12.52, 2.35], [11.27, 7.03, 0.75], [4.21, 9.19, 12.82], [12.65, 1.25, 8.8], [11.3, 12.0, 8.31], [3.68, 11.12, 14.2], [7.35, 1.13, 13.49], [13.97, 2.58, 5.36], [4.88, 9.45, 5.53], [10.64, 12.11, 10.76], [13.24, 5.1, 11.06], [4.06, 8.57, 3.34], [13.74, 6.76, 0.02], [13.47, 7.33, 12.08], [8.82, 10.52, 11.51], [2.46, 6.06, 11.85], [0.87, 4.2, 11.99], [10.25, 14.36, 11.71], [7.11, 10.36, 1.52], [9.76, 1.06, 13.9], [3.23, 7.18, 13.86], [4.66, 10.54, 1.94], [10.28, 3.88, 7.02], [10.91, 8.13, 2.97], [13.03, 2.8, 1.09], [11.9, 9.05, 11.47], [8.06, 12.32, 0.31], [5.44, 6.62, 2.78], [8.76, 4.66, 2.98]], "Sb": [[8.05, 13.58, 3.02], [10.06, 2.91, 4.54], [0.43, 10.07, 4.55], [8.09, 8.3, 10.12], [7.53, 1.54, 4.78], [10.14, 9.97, 6.97], [8.56, 9.33, 3.62], [12.8, 4.21, 3.41], [13.05, 11.43, 11.71], [7.49, 10.69, 7.93], [4.02, 7.74, 8.67], [4.94, 9.97, 10.37], [11.87, 6.76, 5.1], [10.16, 8.9, 13.47], [10.75, 8.02, 9.05], [6.71, 3.53, 9.74]], "Sn": [[0.48, 14.28, 9.5], [2.12, 2.41, 6.6], [1.07, 12.75, 2.5], [3.46, 0.97, 11.49], [4.55, 4.53, 4.23]], "Te": [[3.8, 1.73, 4.22], [1.57, 13.88, 6.78], [4.21, 3.19, 13.27], [12.86, 9.8, 2.46], [13.74, 5.39, 8.52], [10.26, 0.56, 1.93], [6.15, 4.37, 6.57], [13.23, 0.96, 12.31], [6.63, 8.65, 13.94], [2.96, 12.01, 10.31], [3.84, 12.54, 3.4], [5.66, 14.37, 0.64], [7.51, 14.14, 11.25], [1.8, 0.43, 0.49], [13.79, 11.38, 8.92], [4.79, 5.89, 10.7], [5.06, 1.39, 9.01], [13.41, 8.72, 6.52], [1.11, 10.82, 0.11], [10.72, 11.6, 0.03], [1.79, 2.78, 9.99], [1.21, 8.18, 10.92], [6.8, 3.09, 2.25], [2.21, 4.39, 1.65], [9.1, 6.22, 11.82], [2.28, 5.57, 5.77], [2.69, 10.1, 6.83], [8.77, 0.21, 7.3], [10.12, 12.13, 4.38], [6.32, 11.7, 5.46], [12.7, 0.24, 4.95]]}}, "density": {"method": "The volume that VASP's r²SCAN+rVV10 gave after the learned potential's quench.", "known_error": "It was about 4% under the measured density in 32 chalcogenide glasses and films.", "g_per_cm3": 5.67}, "thermal_conductivity": {"method": "Calculated by the harmonic theory of Allen and Feldman, in r²SCAN+rVV10 without spin, by our plane-wave PAW DFT code. That relaxed the cell's atoms again at its volume, to 0.003 eV/Å, and found its force constants by perturbation theory, at 300 eV and Γ. They were interpolated to 4×4×4 wavevectors. The long-ranged forces of the Born charges are left out in this cell, where the filled and empty levels at that k-point, which may be a defect's, lie within 0.5 eV, and the levels there are smeared by 0.05 eV. A mode's diffusivity sums its couplings to the others by the heat flux, and we gave that sum's delta function a Gaussian's standard deviation of 0.37 meV, which is four spacings of the lower half of the modes. The modes have Bose–Einstein statistics, and the structure is frozen at every temperature. Anharmonicity, the long free paths of sound waves, any electrons' heat and a film's interfaces are left out.", "known_error": "It usually reads low, and it failed its check on changes. For about 35 chalcogenide glasses and films at room temperature, it gave a median of about 0.75 of the measured value, and 0.6 to 1.15 for eight in ten. Most bulk selenides read about 0.7, as did Ge₂Sb₂Te₅, the best-measured film, while one laboratory's films and two Te-rich glasses mostly read high. It followed the changes among bulk Ge–Ga–Se glasses, but among like tellurides it did worse than assuming none. Other temperatures are unchecked, and many such glasses soften or crystallise below 600 K.", "at_300_k_w_per_m_k": 0.187, "along_x_y_and_z_at_300_k_w_per_m_k": [0.19, 0.182, 0.189], "by_temperature_w_per_m_k": {"100 K": 0.168, "150 K": 0.179, "200 K": 0.183, "250 K": 0.186, "300 K": 0.187, "400 K": 0.188, "500 K": 0.189, "600 K": 0.189}}, "run_times": ["r²SCAN+rVV10 relaxation, perturbation theory and Allen–Feldman sums in our DFT code (104 atoms): 1,009 s on 16 vCPUs (AMD EPYC)."]}